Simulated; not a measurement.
{"formula": "InVO4", "space_group": "Pnc2", "property": "lattice thermal conductivity", "of": {"temperature_K": 300}, "method": {"name": "the phonons' Boltzmann equation with three-phonon, four-phonon and isotope scattering, and wave-like tunnelling between branches, on forces from r²SCAN", "program": "The DFT code, phono3py 4.13 and FourPhonon 1.3, with our own scripts for the force constants", "known_error": "In our test of r²SCAN near 300 K on 44 crystals that are bonded in three dimensions, it lay typically 13% above single crystals' measured values and 50% above polycrystals', and one in ten was off by a factor of 2."}, "notes": ["The crystal is taken as perfectly ordered, and any mixing of its elements on one kind of site, as in a solid solution, would usually lower the conductivity, and greatly if their masses differ widely.", "The conductivity is a mean over directions, for the perfect lattice as it is at 0 K, whether or not that survives to this temperature.", "The force constants were fitted to the forces in 118 randomly displaced supercells, with Born charges found by perturbation theory with r²SCAN.", "The strongest bonds set the cubic forces' share, which says little of a loosely held atom.", "The carriers' medians are weighted by the heat that each mode carries, and that of the free path needn't be the product of the other two. These medians follow whichever modes still carry the heat, so more scattering can raise them.", "The carriers' speed along a direction is only its part that way, and the figures that name no direction are of the mean.", "Branches are counted from the lowest at each wavevector.", "The phonons' mesh has 693 wavevectors, and a listed mode's share of the heat is that of all its equivalent wavevectors together. The modes nearest Γ also stand for the longer waves that the mesh misses, so their shares, and those of the lowest frequencies, depend on the mesh.", "Tunnelling between branches is in the conductivity, and is left out of the shares of the heat and of the medians.", "An element's sites are numbered in the order in which the structure lists them.", "Wavevectors q are in the reciprocal axes of the conventional cell.", "The remaining notes are on the crystal's structure and ground state.", "In our tests on thirteen oxides of pentavalent V, the gap in r²SCAN was from 13% narrower than the measured one to 30% wider, and more often wider."], "values": {"conductivity_W_per_m_K": 5.6, "conductivity_by_axis_W_per_m_K": {"a": 8.0, "b": 5.5, "c": 3.3}, "isotopically_pure_conductivity_W_per_m_K": 5.6, "conductivity_in_100_nm_grains_W_per_m_K": 4.0, "conductivity_by_axis_within_one_100_nm_grain_W_per_m_K": {"a": 5.5, "b": 3.9, "c": 2.6}, "frequency_below_which_heat_is_carried_in_100_nm_grains_cm-1": {"50%": 90, "90%": 302}, "percent_of_heat_by_the_lowest_three_branches_in_100_nm_grains": 66, "lattice_thermal_diffusivity_mm2_per_s": 2.1, "isochoric_heat_capacity_MJ_per_m3_K": 2.69, "heat_carriers": {"median_free_path_nm": 23, "median_speed_km_per_s": 3.1, "median_lifetime_ps": 6.5, "percent_of_heat_capacity_that_carries_half_the_heat": 0.89}, "heat_carriers_along_the_best_direction": {"median_speed_km_per_s": 2.8, "median_lifetime_ps": 7.2, "percent_of_heat_capacity_that_carries_half_the_heat": 0.45}, "heat_carriers_along_the_worst_direction": {"median_speed_km_per_s": 1.9, "median_lifetime_ps": 4.8, "percent_of_heat_capacity_that_carries_half_the_heat": 0.72}, "frequency_below_which_heat_is_carried_cm-1": {"50%": 71, "90%": 192}, "percent_of_heat_by_frequency_cm-1": {"0 to 50": 27, "50 to 100": 41, "100 to 150": 17, "150 to 200": 5, "200 to 250": 2, "250 to 300": 1, "300 to 350": 1, "350 to 400": 1, "over 400": 5}, "percent_of_heat_by_branch": {"1": 23, "2": 25, "3": 28, "4": 4, "5": 5, "6": 2, "7 to 36": 14}, "modes_that_carry_the_most_heat": [{"branch": 3, "at": "q = (1/9, 0, 0)", "equivalent_wavevectors": 2, "frequency_cm-1": 53, "speed_km_per_s": 6.9, "lifetime_ps": 44, "percent_of_heat": 6.5}, {"branch": 3, "at": "q = (0, 1/11, 0)", "equivalent_wavevectors": 2, "frequency_cm-1": 40, "speed_km_per_s": 6.1, "lifetime_ps": 36, "percent_of_heat": 3.3}, {"branch": 3, "at": "q = (1/9, 1/11, 0)", "equivalent_wavevectors": 4, "frequency_cm-1": 71, "speed_km_per_s": 6.8, "lifetime_ps": 14, "percent_of_heat": 3.2}, {"branch": 3, "at": "q = (1/9, 1/11, 1/7)", "equivalent_wavevectors": 8, "frequency_cm-1": 83, "speed_km_per_s": 6.2, "lifetime_ps": 7.4, "percent_of_heat": 2.6}, {"branch": 1, "at": "q = (1/9, 0, 0)", "equivalent_wavevectors": 2, "frequency_cm-1": 24, "speed_km_per_s": 3.2, "lifetime_ps": 76, "percent_of_heat": 2.4}, {"branch": 2, "at": "q = (1/9, 0, 0)", "equivalent_wavevectors": 2, "frequency_cm-1": 31, "speed_km_per_s": 4.1, "lifetime_ps": 39, "percent_of_heat": 2.1}, {"branch": 2, "at": "q = (0, 1/11, 0)", "equivalent_wavevectors": 2, "frequency_cm-1": 27, "speed_km_per_s": 4.2, "lifetime_ps": 43, "percent_of_heat": 1.9}, {"branch": 2, "at": "q = (0, 1/11, 1/7)", "equivalent_wavevectors": 4, "frequency_cm-1": 37, "speed_km_per_s": 3.7, "lifetime_ps": 24, "percent_of_heat": 1.8}], "heat_capacity_weighted_anharmonic_linewidth_percent_of_frequency": 2.0, "cubic_forces_at_classical_thermal_displacements_percent_of_harmonic": 14, "four_phonon_percent_of_heat_carrying_phonons_scattering": 8, "tunnelling_percent_of_conductivity": 6}, "structure": {"cell": {"a": 4.983, "b": 4.666, "c": 5.879}, "sites": [["In", "2a", 0, 0, 0], ["V", "2b", 0.5, 0, 0.3796], ["O", "4c", 0.2053, 0.1985, 0.2897], ["O", "4c", 0.35, 0.7393, 0.057]], "relaxed_in": "r²SCAN", "starting_structure": "a calculated one from the Alexandria database"}, "ground_state": {"method": "r²SCAN", "program": "dft", "energy_above_hull_meV_per_atom": 60, "magnetic_order": "none"}, "notes_on_the_results": {"notes": ["The conductivity would be 9% higher without four-phonon scattering, and unchanged in the relaxation-time approximation.", "Our own correction for the longest sound waves, which phono3py's mesh samples poorly, gives 14% of the conductivity.", "The grains' walls are taken to scatter every phonon. The conductivity in grains includes 0.34 W/(m K) of tunnelling, which was calculated again with the walls' scattering added to the modes' widths. The values by axis within one grain include tunnelling.", "Tunnelling isn't calculated again for the mean values without four-phonon scattering and with one isotope of each element, but is held at 0.34 W/(m K).", "By the fitted force constants, the lowest optical mode at Γ is 121 cm⁻¹, moving the atoms mostly along b, with 51% of its kinetic energy on In, 30% on V and 20% on O (14% on O2); and the lowest mode of the waves that double the cell, at q = (0, 0, 1/2), is 62 cm⁻¹, with 51% of its kinetic energy on In, 25% on V and 24% on O (16% on O2). A mode can be low because its atoms are heavy, so these shares needn't show which atom is held most loosely.", "A separate calculation of its harmonic spectrum, by frozen waves, found no imaginary mode at its own wavevectors.", "The remaining notes are on the crystal's structure and ground state.", "The crystal lies 60 meV per atom above another structure of this formula, a measured one (COD 2106117) in space group Cmcm."]}, "run_times": {"this_property": ["Drawing of randomly displaced supercells: 2 s on 4 vCPUs (Intel Xeon).", "r²SCAN single point, 36 runs: from 7 s (60 atoms, 2×2×2 k-mesh) to 24 s (60 atoms, 12 k-points) on 16 vCPUs, summing to 6.1 min.", "r²SCAN single point, 86 runs: from 9 s (48 atoms, 4 k-points) to 51 s (60 atoms, 6 k-points) on 4 vCPUs, summing to 32 min.", "r²SCAN DFPT permittivity and Born charges with their ground state (12 atoms, 120 k-points, further k-points of its own for the field's response): 10 s on 16 vCPUs (AMD EPYC).", "phono3py and FourPhonon, phonon Boltzmann transport with three-phonon scattering and randomly sampled four-phonon processes, after a fit of force constants to given forces (12 atoms, 693 three-phonon q-points): 4.0 min on 16 vCPUs (AMD EPYC).", "Together these used 4.9 vCPU-hours."]}}